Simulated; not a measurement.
{"formula": "MgO2", "space_group": "Pa-3", "property": "band gap", "method": {"name": "HSE06, without phonons or spin–orbit coupling, but for the values that name the coupling", "program": "dft"}, "notes": ["HSE06's band edges were sought on its k-mesh, at points where the ground state's bands lie at or near their edges, and where its own levels pointed to a narrower gap. So a place that symmetry doesn't fix is usually taken from those bands, and is only rough.", "Coordinates of k are in the reciprocal axes of the conventional cell."], "structure": {"cell": {"a": 4.834}, "sites": [["Mg", "4a", 0, 0, 0], ["O", "8c", 0.4112, 0.4112, 0.4112]], "relaxed_in": "r²SCAN", "starting_structure": "a calculated one from the Materials Project"}, "values": {"band_gap_eV": 6.35, "gap_type": "indirect", "valence_top_at": "Γ", "conduction_bottom_at": "near k = (0.23, 0.23, 0.23)", "least_direct_gap_eV": 6.49, "least_direct_gap_at": "near k = (0.39, 0, 0)", "band_gap_with_spin_orbit_eV": 6.35}, "measured": ["Measured on MgO2 (Pa-3): optical gap 4.41 eV (nanostructure, UV-Vis absorption)."], "ground_state": {"method": "r²SCAN", "program": "dft", "energy_above_hull_meV_per_atom": 121, "band_gap_eV": 4.69, "magnetic_order": "none"}, "notes_on_the_results": {"notes": ["Spin–orbit coupling doesn't change the gap in r²SCAN on this structure, and so is taken not to change HSE06's."], "on_the_method": {"known_error": "In our tests on 19 crystals other than halides to which it gave over 6 eV, HSE06 missed the measured gap, mostly an edge of absorption, by 0.65 eV on average, and was usually too narrow."}}, "run_times": {"this_property": ["HSE06 single point with band energies (12 atoms, 54 k-points, bands at 2 k-points): 13 s on 16 vCPUs (AMD EPYC).", "r²SCAN+SOC single point with band energies (12 atoms, 5×5×5 k-mesh, with a search for the band edges): 43 s on 16 vCPUs (Intel Xeon).", "Together these used 15 vCPU-minutes.", "Of these, the runs added for a study of the band edges with spin–orbit coupling used 11 vCPU-minutes."]}}